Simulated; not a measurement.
{"title": "Hf dissolved in RhSi", "series": ["Guests in RhSi, on the Rh site", "Guests in RhSi, on the Si site", "Hf in silicides, on a metal's site", "Hf in silicides, on a non-metal's site"], "method": "Plane-wave PAW DFT in our DFT code, in a neutral periodic cell of the ideal crystal, of fixed size, at 0 K, with no zero-point energy or spin–orbit coupling. The learned potential PET-OMat-S 1.0 proposed starting structures, and gives none of the values. r²SCAN relaxed them with quicker settings: a 2×2×2 k-mesh, a smearing of 0.2 eV, coarser grids, larger cores for a host's late metals, and plane waves that fade out around 390 eV. r²SCAN's energies are single points at those structures, on a 6×6×5 mesh (interpolated from a coarser one) with that cutoff at 450 eV and a search for lower electronic and magnetic states, and are extrapolated from a smearing of 0.1 eV to none. PBEsol, RPBE and optB86b-vdW gave single points on the coarse mesh, with spin only where r²SCAN has moments and with those structures stretched to each one's own lattice, and take r²SCAN's correction for the mesh.", "definitions": "A solution energy is that of putting one guest atom in the crystal, and is positive where that costs energy. The guest comes from hexagonal close-packed Hf. A removed host atom goes to a reservoir at either of two limits. Each is where the host meets that pure element (face-centred cubic Rh; diamond-cubic Si) or, if that comes first, where the other element's vacancies cost nothing. Each method has its own limits, which are named as in r²SCAN. These are outer bounds, which ignore antisites, the host's other compounds and any that the guest would form. A relaxation volume is by how much the defect would swell the crystal at a fixed shape (which the bulk modulus also assumes), from the cell's pressure. The strain energy is roughly what that swelling would take off the solution energy, and hasn't been taken off. A route's highest saddle includes the making of any vacancy, and so is its activation energy in equilibrium, along its easiest direction. Routes and sites that aren't listed aren't compared, and may be lower.", "known_errors": "These solution energies haven't been checked against measurements. In compounds, activation energies were on average 51% off the measured ones, and 9 of 10 were too high. That misses our mark for the values. In tests, a final mesh 1.6 times as dense moved 9 solution energies by 0.03 eV on average (0.9% of their size, and 0.06 eV at most). Cells of twice the size moved 15 solution energies by 0.05 eV on average (1.4% of their size, and 0.19 eV at most). VASP in our DFT code's place moved 9 solution energies by 0.01 eV on average (0.3% of their size, and 0.03 eV at most).", "doubts": ["Some of these results are doubtful; see the notes after them."], "host": {"name": "RhSi", "structure": "MnP type", "space_group": "Pnma (62)", "r²SCAN lattice constants, Å": [5.545, 3.092, 6.376], "r²SCAN bulk modulus, GPa": 218, "supercell": "96 sites, at least 11.26 Å from their images", "formation energy, eV per atom": {"r²SCAN": -0.85, "PBEsol": -0.88, "RPBE": -0.79, "optB86b-vdW": -0.78}, "r²SCAN mean Bader charges, e": {"Rh": -0.81, "Si": 0.81}, "r²SCAN chemical potentials, in eV from the pure elements'": {"Rh-rich": {"Rh": 0.0, "Si": -1.69}, "Si-rich": {"Rh": -1.69, "Si": 0.0}}}, "sites": {"on the Rh site": {"solution energy, eV": {"against pure Rh": {"r²SCAN": 1.58, "PBEsol": 1.61, "RPBE": 1.46, "optB86b-vdW": 1.4}, "Rh-rich": {"r²SCAN": 1.58, "PBEsol": 1.61, "RPBE": 1.46, "optB86b-vdW": 1.4}, "Si-rich": {"r²SCAN": -0.12, "PBEsol": -0.16, "RPBE": -0.12, "optB86b-vdW": -0.17}}, "agreement": "r²SCAN, PBEsol, RPBE and optB86b-vdW put its value against pure Rh from 1.40 to 1.61 eV, a spread of 13% of r²SCAN's value.", "in r²SCAN": {"guest's nearest atoms' distances, Å": {"Si": [2.62, 2.62, 2.62, 2.66, 2.66, 2.68], "Rh": [2.78, 2.82, 2.82, 2.84, 3.06, 3.06]}, "guest's Bader charge, e": 1.64, "guest's Bader volume, Å³": 12.1, "guest's moment, μB": 0.0, "relaxation volume, Å³": 9.9, "those distances in the perfect crystal, Å": {"Si": [2.41, 2.41, 2.42, 2.47, 2.51, 2.51], "Rh": [2.84, 2.84, 3.01, 3.01, 3.09, 3.09]}, "guest's distance from the site, Å": 0.16, "largest move of a host atom, Å": 0.3, "strain energy of the fixed cell, eV": 0.05, "atoms around the guest (x y z from it, Å)": "Si -1.98 0.00 -1.71; Si -1.05 -1.56 1.82; Si -1.05 1.56 1.82; Si 1.88 -1.69 -0.83; Si 1.88 1.69 -0.83; Si 0.95 0.00 2.50; Rh 2.70 0.00 0.68; Rh -0.03 -1.51 -2.38; Rh -0.03 1.51 -2.38; Rh -2.75 0.00 0.71; Rh 0.02 -3.06 0.19; Rh 0.02 3.06 0.19"}}, "on the Si site": {"solution energy, eV": {"against pure Si": {"r²SCAN": 1.26, "PBEsol": 1.55, "RPBE": 1.23, "optB86b-vdW": 1.17}, "Rh-rich": {"r²SCAN": -0.43, "PBEsol": -0.22, "RPBE": -0.35, "optB86b-vdW": -0.4}, "Si-rich": {"r²SCAN": 1.26, "PBEsol": 1.55, "RPBE": 1.23, "optB86b-vdW": 1.17}}, "agreement": "r²SCAN, PBEsol, RPBE and optB86b-vdW put its value against pure Si from 1.17 to 1.55 eV, a spread of 30% of r²SCAN's value.", "in r²SCAN": {"guest's nearest atoms' distances, Å": {"Rh": [2.53, 2.54, 2.59, 2.59, 2.6, 2.66], "Si": [2.81, 2.81, 3.17, 3.17]}, "guest's Bader charge, e": 1.75, "guest's Bader volume, Å³": 12.1, "guest's moment, μB": 0.0, "relaxation volume, Å³": 10.4, "those distances in the perfect crystal, Å": {"Rh": [2.41, 2.41, 2.42, 2.47, 2.51, 2.51], "Si": [2.66, 2.66, 3.09, 3.09]}, "guest's distance from the site, Å": 0.2, "largest move of a host atom, Å": 0.25, "strain energy of the fixed cell, eV": 0.06, "atoms around the guest (x y z from it, Å)": "Rh -1.13 -1.78 1.40; Rh -1.13 1.78 1.40; Rh 1.73 -1.78 0.75; Rh 1.73 1.78 0.75; Rh 1.77 0.00 -1.90; Rh -1.07 0.00 -2.44; Si -2.14 1.58 -0.91; Si -2.14 -1.58 -0.91; Si -0.05 3.17 -0.21; Si -0.05 -3.17 -0.21; Si 2.68 0.00 2.16; Si 0.69 -1.58 2.99; Si 0.69 1.58 2.99"}}}, "compared": {"Rh-rich": {"lowest of these sites": {"r²SCAN": "Si site", "PBEsol": "Si site", "RPBE": "Si site", "optB86b-vdW": "Si site"}, "each route's highest saddle over the guest on its lowest site, eV": {"by Rh vacancies": {"r²SCAN": 7.52, "PBEsol": 7.18, "RPBE": 6.78, "optB86b-vdW": 6.92}}}, "Si-rich": {"lowest of these sites": {"r²SCAN": "Rh site", "PBEsol": "Rh site", "RPBE": "Rh site", "optB86b-vdW": "Rh site"}, "each route's highest saddle over the guest on its lowest site, eV": {"by Rh vacancies": {"r²SCAN": 3.83, "PBEsol": 3.57, "RPBE": 3.39, "optB86b-vdW": 3.55}}}}, "notes_on_the_results": {"doubts": ["In r²SCAN the guest and a vacancy on the Rh sites still attract by 0.23 eV when 4.48 Å apart. If that comes from the cell's size, that site's solution, binding and activation energies are off by up to as much.", "The route by Rh vacancies has doubts, which its own record lists."]}, "run_times": ["r²SCAN relaxation of the perfect supercell, in our DFT code (96 atoms): 36 s on 16 vCPUs (AMD EPYC).", "r²SCAN single points at the full cutoff, on the fine mesh with a search for lower electronic states, and on the coarse mesh, in our DFT code, 3 runs (96 atoms): 29 to 65 s each on one H100.", "single points in PBEsol, RPBE, optB86b-vdW, in our DFT code, 3 runs (96 atoms): 8 to 14 s each on one H100.", "relaxations of a reference crystal or molecule in each functional, in our DFT code, 8 runs (1 to 8 atoms): 6 to 69 s each on 8 vCPUs (AMD EPYC).", "a search for single sites' forms with the learned potential PET-OMat-S 1.0, which only proposes structures, 2 runs (96 atoms): 56 to 60 s each on 4 vCPUs (AMD EPYC).", "r²SCAN relaxations of one site, in our DFT code, 2 runs (96 atoms): 56 to 59 s each on 8 vCPUs (AMD EPYC 9755)."]}